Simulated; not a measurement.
{"material": "GaN with Li on 8.33% of the cation sites and Ti on 16.7% of the cation sites, stress-free", "series": ["GaN with n Li on cation sites and 2n Ti on cation sites, in a cell of 48 formula units, stress-free: the number n changes", "GaN with 4 Li on cation sites and 8 X on cation sites, in a cell of 48 formula units, stress-free: the element X changes"], "method": "Plane-wave PAW DFT in our DFT code, with static nuclei, in a neutral periodic cell of 48 formula units, Ga36Ti8Li4N48. Structures were searched with the learned potential PET-MAD, which also proposed the steps, and relaxed on r²SCAN+rVV10's forces at the k-point (¼, ¼, ¼). Values in r²SCAN, PBEsol and LDA are each relaxed again in that functional, on its own lattice, and HSE06's are single points on the r²SCAN+rVV10 structures. Energies, gaps and charges are taken on four k-points that include Γ, after a search for lower electronic states, which also tries spin in the main method, and in the others if the gap is narrow. A gap is between the last filled and the first empty level there, a defect's included. The smooth cutoff is centred at 570 eV, or 510 eV in HSE06. The cell's size and c/a are free, and it keeps its hexagonal shape. The cations are in one fixed quasi-random arrangement. Coordinations are Hoppe's effective ones, with their weighted bond lengths. The dopants' and vacancies' sites aren't searched again in the reversed state, so it can differ in energy. Uniform reversal is a climbing elastic band on which the columns of atoms along c are held in step. The atoms are otherwise free. A barrier is its top over the starting state. That top wasn't tested for a second unstable direction, so a lower way may lie beside it. The polarisation is half the charge that a reversal moves along c, by Berry phases. Those phases, and the images' and the reversed state's energies, are at (¼, ¼, ¼). The steepest slope is the field along c at which the band's own path would run downhill throughout. Nothing is relaxed in a field, so it only estimates the intrinsic coercive field. Real films switch by nuclei and moving walls, at lower fields. The free path holds no atoms, and its barrier depends on the cell's size. It was searched with PET-MAD, on which its way between the saddles rests. The other methods have only the saddle that is highest in the main one.", "known_errors": ["The checks against measurements give mean differences, for r²SCAN+rVV10 unless another method is named. Our marks were set beforehand. A value's is in brackets, and changes between compositions or stresses have to be within 50% of their size, with 80% going the right way.", "The polarisation, against the remanent one of AlScN, AlBN, AlYN, AlGdN, GaScN and ZnMgO films: 7% off on 15 values (mark 10%); the changes are 37% off; 6 of 6 go the right way. This met our marks.", "The steepest slope of a uniform reversal's energy against its polarisation, in stress-free cells, against alloy films' coercive fields: 4.0 times as large on 9 values (mark 50%). This missed our marks. In clamped AlScN it's 6 times. Films switch by nuclei and moving walls.", "That slope's relative changes, against those of coercive fields: the changes are 39% off; 12 of 14 go the right way. This met our marks.", "Barriers have no measured values. Other dopants weren't checked, nor the effects of vacancies.", "VASP's r²SCAN+rVV10 differs by 1% on 6 barriers (of 228 meV per formula unit on average).", "In undoped crystals, on 24 barriers (of 409 meV per formula unit on average), the differences from the RPA are 3% for r²SCAN+rVV10, 4% for r²SCAN, 8% for PBEsol, 4% for LDA and 2% for HSE06.", "The free path is searched twice, the second time harder, and the lower sound one is kept. ", "Our DFT code warns that the Berry phases' mesh is coarse, but 2×2×4 k-points changed 7 polarisations by 0.2% at most.", "Another quasi-random arrangement of the dopants changed 12 uniform barriers by 4% on average, and 19 meV per formula unit at most."], "starting_state": {"r²SCAN+rVV10": {"a_A": 3.206, "c_A": 5.149, "c_over_a": 1.606, "mean_u": 0.3795, "least_and_most_buckling_of_a_column_A": [0.49, 0.7], "volume_per_cation_site_A3": 22.91, "by_element": {"Ga": {"coordination": 3.9, "bond_A": 1.943, "bader_charge_e": 1.66}, "Ti": {"coordination": 3.9, "bond_A": 1.922, "bader_charge_e": 2.04}, "Li": {"coordination": 3.9, "bond_A": 2.033, "bader_charge_e": 0.88}, "N": {"coordination": 3.9, "bond_A": 1.946, "bader_charge_e": -1.66}}}, "gap_eV": {"r²SCAN+rVV10": 1.32, "HSE06": 2.14}}, "uniform_reversal": {"by the layered hexagonal structure": {"motion": "Each buckled layer flattens, and buckles the other way.", "barrier_meV_per_formula_unit": {"r²SCAN+rVV10": 284.7, "r²SCAN": 295.0, "PBEsol": 264.5, "LDA": 268.1, "HSE06": 294.7}, "polarisation_uC_per_cm2": {"r²SCAN+rVV10": 131.2, "r²SCAN": 130.8, "PBEsol": 131.0, "LDA": 133.5}, "steepest_slope_as_a_field_there_and_back_MV_per_cm": {"r²SCAN+rVV10": [26.2, 27.8], "r²SCAN": [27.5, 28.7], "PBEsol": [24.4, 25.8], "LDA": [24.4, 25.9]}, "reversed_state's_energy_meV_per_formula_unit": {"r²SCAN+rVV10": -2.5, "r²SCAN": -2.5, "PBEsol": -2.4, "LDA": -2.3}, "r²SCAN+rVV10": {"anions'_mean_travel_against_the_cations_A": 1.243, "effective_charge_of_an_anion_over_that_travel_e": -3.02, "images": {"charge_switched_uC_per_cm2": [0.0, 6.3, 16.6, 32.9, 58.0, 92.5, 132.8, 172.2, 205.9, 230.5, 246.5, 256.4, 262.5], "energy_meV_per_formula_unit": [0.0, 14.0, 52.2, 109.8, 181.6, 252.6, 284.5, 253.6, 183.8, 110.8, 51.1, 11.8, -2.5], "largest_force_left_eV_per_A": 0.07}}, "top": {"r²SCAN+rVV10": {"a_A": 3.348, "c_A": 4.528, "c_over_a": 1.352, "mean_u": 0.501, "least_and_most_buckling_of_a_column_A": [-0.01, 0.0], "volume_per_cation_site_A3": 21.99, "by_element": {"Ga": {"coordination": 3.9, "bond_A": 1.965, "bader_charge_e": 1.7}, "Ti": {"coordination": 4.2, "bond_A": 1.97, "bader_charge_e": 2.06}, "Li": {"coordination": 4.3, "bond_A": 2.073, "bader_charge_e": 0.88}, "N": {"coordination": 4.0, "bond_A": 1.974, "bader_charge_e": -1.69}}}, "gap_eV": {"r²SCAN+rVV10": 1.32, "HSE06": 2.13}}}}, "lowest_free_path_found": {"search": "PET-MAD relaxed 10 paths, towards 1 reversed state. The one that was kept, by its r²SCAN+rVV10 top, began as the route by the layered hexagonal structure, taken by single columns. It has 19 high summits in PET-MAD, of which r²SCAN+rVV10 refined 2.", "barrier_meV_per_formula_unit": {"r²SCAN+rVV10": 81.1, "r²SCAN": 76.5, "PBEsol": 74.4, "LDA": 78.8, "HSE06": 73.4}, "r²SCAN+rVV10": {"barrier_eV_per_cell": 3.89, "barrier_over_the_lowest_uniform_one": 0.28, "columns_at_the_top": {"under a fifth of the way": 7, "on their way": 2, "over four fifths of the way": 15}}, "top": {"r²SCAN+rVV10": {"a_A": 3.22, "c_A": 5.203, "c_over_a": 1.616, "mean_u": 0.5408, "least_and_most_buckling_of_a_column_A": [-0.7, 0.74], "volume_per_cation_site_A3": 23.36, "by_element": {"Ga": {"coordination": 3.9, "bond_A": 1.939, "bader_charge_e": 1.66}, "Ti": {"coordination": 4.0, "bond_A": 1.928, "bader_charge_e": 2.04}, "Li": {"coordination": 3.6, "bond_A": 2.019, "bader_charge_e": 0.88}, "N": {"coordination": 3.9, "bond_A": 1.943, "bader_charge_e": -1.66}}}, "gap_eV": {"r²SCAN+rVV10": 1.41, "HSE06": 2.29}}}, "changes": {"from": "GaN, stress-free", "the barrier to uniform reversal by the layered hexagonal structure, in meV per formula unit": {"r²SCAN+rVV10": -205.5, "r²SCAN": -200.4, "PBEsol": -203.6, "LDA": -218.9, "HSE06": -195.0, "methods_agree_on_the_sign": "yes"}, "the barrier on the lowest free path found, in meV per formula unit": {"r²SCAN+rVV10": -45.1, "r²SCAN": -43.5, "PBEsol": -44.1, "LDA": -47.8, "HSE06": -43.0, "methods_agree_on_the_sign": "yes"}, "the polarisation that reverses by the layered hexagonal structure, in μC/cm²": {"r²SCAN+rVV10": -3.0, "r²SCAN": -2.7, "PBEsol": -2.7, "LDA": -3.1, "methods_agree_on_the_sign": "yes"}}, "r²SCAN+rVV10_structure_at_the_top_by_the_layered_hexagonal_structure": {"cell_A": [[10.045, 0.0, 0.0], [0.0, 11.599, 0.0], [0.0, 0.0, 9.057]], "fractional_positions": {"Ga": "0.9990 0.0011 0.9705; 0.1670 0.2511 0.9499; 0.0047 0.1668 0.2199; 0.1683 0.4132 0.2183; 0.9983 0.9999 0.4685; 0.1667 0.2510 0.4891; 0.9978 0.1672 0.7192; 0.1641 0.4207 0.7207; 0.0007 0.4998 0.9671; 0.0059 0.6720 0.2218; 0.1686 0.9180 0.2191; 0.9983 0.5030 0.4722; 0.1704 0.7476 0.4686; 0.9965 0.6726 0.7177; 0.1618 0.9131 0.7191; 0.3309 0.1677 0.2227; 0.4975 0.4083 0.2246; 0.4998 0.2479 0.4844; 0.3328 0.5025 0.9770; 0.4984 0.7415 0.9962; 0.4955 0.9192 0.2209; 0.4994 0.7436 0.4434; 0.5038 0.9071 0.7181; 0.8369 0.2513 0.9655; 0.6661 0.1664 0.2246; 0.6676 0.9984 0.4684; 0.8350 0.2507 0.4742; 0.6711 0.1646 0.7159; 0.8312 0.4208 0.7204; 0.6661 0.5039 0.9837; 0.8290 0.7436 0.9894; 0.8364 0.9157 0.2236; 0.6685 0.5042 0.4559; 0.8280 0.7458 0.4505; 0.6644 0.6729 0.7215; 0.8344 0.9120 0.7158", "Ti": "0.1703 0.7443 0.9703; 0.3332 0.0025 0.9485; 0.4999 0.2499 0.9544; 0.3347 0.0020 0.4892; 0.5024 0.4206 0.7147; 0.3303 0.5039 0.4630; 0.6700 0.9980 0.9717; 0.8343 0.4144 0.2192", "Li": "0.3308 0.1710 0.7152; 0.3323 0.6680 0.2189; 0.3353 0.6685 0.7197; 0.6649 0.6695 0.2183", "N": "0.0015 0.0019 0.2181; 0.1672 0.2493 0.2211; 0.9992 0.1662 0.4689; 0.1623 0.4189 0.4703; 0.9972 0.0014 0.7218; 0.1563 0.2554 0.7185; 0.0004 0.1676 0.9712; 0.1678 0.4173 0.9698; 0.0012 0.5007 0.2199; 0.1645 0.7580 0.2089; 0.0004 0.6680 0.4665; 0.1675 0.9178 0.4724; 0.9961 0.5037 0.7204; 0.1588 0.7528 0.7309; 0.0010 0.6632 0.9739; 0.1689 0.9217 0.9669; 0.3313 0.0042 0.2184; 0.5003 0.2449 0.2104; 0.3350 0.1671 0.4708; 0.5050 0.4141 0.4787; 0.3343 0.9948 0.7197; 0.5104 0.2527 0.7314; 0.3343 0.1676 0.9684; 0.4989 0.4154 0.9616; 0.3363 0.4883 0.2316; 0.5005 0.7608 0.2185; 0.3310 0.6627 0.4672; 0.4994 0.9205 0.4698; 0.3355 0.4891 0.7087; 0.5024 0.7510 0.7223; 0.3291 0.6628 0.9721; 0.5003 0.9212 0.9701; 0.6678 0.0019 0.2125; 0.8339 0.2480 0.2200; 0.6671 0.1658 0.4713; 0.8336 0.4165 0.4624; 0.6688 0.0000 0.7285; 0.8322 0.2530 0.7206; 0.6701 0.1665 0.9707; 0.8335 0.4163 0.9779; 0.6652 0.4853 0.2191; 0.8400 0.7529 0.2177; 0.6659 0.6648 0.4799; 0.8319 0.9162 0.4677; 0.6682 0.5018 0.7216; 0.8336 0.7513 0.7235; 0.6655 0.6641 0.9612; 0.8330 0.9153 0.9723"}}, "run_times": ["one route's r²SCAN+rVV10 relaxations and elastic bands in our DFT code, with starts and steps from PET-MAD (96 atoms): 564 s on 8 vCPUs (AMD EPYC 9755).", "a search for paths with PET-MAD, and its r²SCAN+rVV10 saddles in our DFT code, 2 runs (96 atoms): 2,716 to 5,901 s each on 16 vCPUs (AMD EPYC 9755, Intel Xeon 6975P-C).", "r²SCAN+rVV10 single points in our DFT code, with a search for lower electronic states and Bader charges (96 atoms): 1,092 s on 8 vCPUs (AMD EPYC 9755).", "the phases, bands and saddle relaxed again in r²SCAN, in our DFT code, with steps from PET-MAD (96 atoms): 760 s on 8 vCPUs (AMD EPYC 9755).", "r²SCAN single points in our DFT code, with a search for lower electronic states (96 atoms): 471 s on 8 vCPUs (AMD EPYC 9755).", "the phases, bands and saddle relaxed again in PBEsol, in our DFT code, with steps from PET-MAD (96 atoms): 428 s on 8 vCPUs (AMD EPYC 9755).", "PBEsol single points in our DFT code, with a search for lower electronic states (96 atoms): 324 s on 8 vCPUs (AMD EPYC 9755).", "the phases, bands and saddle relaxed again in LDA, in our DFT code, with steps from PET-MAD (96 atoms): 549 s on 8 vCPUs (AMD EPYC 9755).", "LDA single points in our DFT code, with a search for lower electronic states (96 atoms): 232 s on 8 vCPUs (AMD EPYC 9755).", "HSE06 single points in our DFT code, with a search for lower electronic states (96 atoms): 122 s on one H100.", "r²SCAN+rVV10 single points in our DFT code, with a search for lower electronic states and Berry phases (96 atoms): 742 s on 8 vCPUs (AMD EPYC 9755).", "r²SCAN single points in our DFT code, with a search for lower electronic states and Berry phases (96 atoms): 532 s on 8 vCPUs (AMD EPYC 9755).", "PBEsol single points in our DFT code, with a search for lower electronic states and Berry phases (96 atoms): 153 s on 8 vCPUs (AMD EPYC 9755).", "LDA single points in our DFT code, with a search for lower electronic states and Berry phases (96 atoms): 171 s on 8 vCPUs (AMD EPYC 9755)."]}